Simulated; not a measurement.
{"formula": "NaSr3MoO6", "space_group": "C2/c", "property": "orbital make-up of the electronic states", "method": {"name": "r²SCAN+U (U = 2.7 eV on Mo), with Löwdin's projections of the states", "program": "our DFT code", "known_error": "In our tests on eleven compounds of Cr to Ni, VASP's U, which acts on other orbitals than our DFT code's, gave the d states 1 to 9 points more of the valence edge, in one made the lowest empty state another band's, and moved the d states' centre up by up to 0.4 eV and the anion's p down by up to 0.6 in the five where those were compared, while another choice of orbitals often changes a share by 10 to 60% of itself."}, "notes": ["Our DFT code projects the states on free atoms' orbitals, made orthogonal by Löwdin's method, and our own script averages over energy, so counts and shares are approximate.", "A shell's centre is the mean energy of the middle 80% of its filled states, over all its element's atoms, and its marks are the means around their 10% and 90% points. Its count includes its share of the bonds, so a formally empty shell has one too.", "What a shell has below the lowest energy that is counted, as in the 2s bands of N, O and F, is left out, so its count can be short.", "Energies are from the valence-band top, and states are counted down to −12 eV. A shell may have gaps between its marks, so its centre is a mean and needn't be a level. Weight in a distant band can pull a mark far out, and the centre too.", "The U lowers the filled states of the shell that it acts on and raises the empty ones, so these figures depend on its size.", "The shares of the highest filled and the lowest empty state are means over any states that are degenerate with them. Those within 0.3 eV can differ, since a flatter band nearby can outweigh that state.", "The rest of the states lies in shells that aren't named, such as most elements' outer s, or in no orbital, as between the atoms. Most metals' empty p shells aren't projected on, so their neighbours' counts and shares take in part of that weight.", "The empty d shell of Sr is projected on for the shares, and not for the counts.", "The d shell of Sr is wide enough to take in part of the neighbours' states, so its weight in the filled states can be too high.", "The remaining notes are on the crystal's structure and ground state.", "The gap in r²SCAN+U may be too narrow, but a U on Mo or W can also open a gap in a crystal that is really a metal.", "r²SCAN+U can choose the wrong magnetic order, or give one to a crystal that really has none.", "A U can give moments to a compound with one d electron that really has none, as it does the metal SrVO₃, and VO₂, whose ions really pair.", "With a U, an order of the d orbitals can distort a crystal far more than it really does."], "caution": "The crystal's structure or ground state is in some doubt; see the notes after the results.", "structure": {"cell": {"a": 9.606, "b": 9.769, "c": 6.718, "beta": 91.95}, "sites": [["Na", "4e", 0, 0.7431, 0.25], ["Sr", "4e", 0, 0.3963, 0.25], ["Sr", "8f", 0.1743, 0.0706, 0.3949], ["Mo", "4c", 0.25, 0.25, 0], ["O", "8f", 0.0709, 0.1491, 0.0522], ["O", "8f", 0.1403, 0.4204, 0.9243], ["O", "8f", 0.2405, 0.1894, 0.727]], "relaxed_in": "r²SCAN+U (U = 2.7 eV on Mo)", "starting_structure": "a guess, made by putting other elements into another crystal's structure, and relaxing or resizing it with learned potentials"}, "values": {"filled_shells": {"Mo 4d": {"electrons_per_atom": 3.5, "centre_eV": -4.83, "lower_mark_eV": -5.7, "upper_mark_eV": -1.2}, "O 2p": {"electrons_per_atom": 5.2, "centre_eV": -3.22, "lower_mark_eV": -5.2, "upper_mark_eV": -2.0}}, "shares_within_0.3_eV_of_the_valence_band_top_percent": {"Mo 4d": 46, "O 2p": 43, "Sr 4d": 7, "the rest": 4}, "shares_within_0.3_eV_of_the_conduction_band_bottom_percent": {"Mo 4d": 61, "O 2p": 24, "Sr 4d": 10, "the rest": 5}, "shares_of_the_highest_filled_state_percent": {"O 2p": 48, "Mo 4d": 43, "Sr 4d": 4, "the rest": 4}, "shares_of_the_lowest_empty_state_percent": {"Mo 4d": 59, "O 2p": 19, "Sr 4d": 16, "the rest": 6}, "other_spins_edge_below_the_valence_band_top_eV": 1.62, "other_spins_edge_above_the_conduction_band_bottom_eV": 0.49, "top_and_bottom_have_opposite_spins": false}, "ground_state": {"method": "r²SCAN+U", "program": "our DFT code", "energy_above_hull_meV_per_atom": 0, "magnetic_order": "ferromagnetic"}, "notes_on_the_results": {"notes": ["The remaining notes are on the crystal's structure and ground state.", "The crystal's relaxation began in space group R-3c with 22 atoms in the primitive cell, and didn't keep that symmetry.", "The electrons with a U may settle in several states, and this is the lowest that a search found in this cell."]}, "run_times": {"this_property": ["Our DFT code, r²SCAN+U single point with density of states, 2 runs (22 atoms, 4×4×4 k-mesh, 576-point k-mesh for the density of states, spin-polarised): 2.6 to 4.0 min each on 16 vCPUs (Intel Xeon).", "Of these, the runs added for the analysis of the shells (methods run: r²SCAN+U) used 41 vCPU-minutes.", "Of these, the runs added for the analysis of the band edges (methods run: r²SCAN+U) used 64 vCPU-minutes.", "A calculation may also rest on runs that weren't added for it."]}}